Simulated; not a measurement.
{"formula": "Nb6IrAu", "space_group": "Pm-3", "property": "Bader charges", "method": {"name": "r²SCAN, with Bader's analysis of the density", "program": "our DFT code", "known_error": "In our tests on over 100 crystals, our DFT code's and VASP's mean charges of an element differed by 0.01 e in the median, and by about 0.3 e at most, in perchlorates, where our DFT code's match a calculation with all the electrons."}, "notes": ["A Bader charge is not an oxidation state: in a salt it's usually smaller, and in an alloy it also counts how the atoms share the space.", "Our own script averages the atoms' charges, and gives any maximum of the density on a bond between two like atoms of a non-metal or metalloid to those atoms.", "Electrons between the atoms, as in an electride, count as an atom's unless the density has a maximum there.", "The values leave out spin–orbit coupling."], "values": {"mean_charges_e": {"Nb": 0.67, "Ir": -2.2, "Au": -1.85}, "mean_basin_volumes_Å3": {"Nb": 15.4, "Ir": 23.7, "Au": 22.7}}, "structure": {"cell": {"a": 5.18}, "sites": [["Nb", "6f", 0.245, 0, 0.5], ["Ir", "1a", 0, 0, 0], ["Au", "1b", 0.5, 0.5, 0.5]], "relaxed_in": "r²SCAN", "starting_structure": "a calculated one, made by putting other elements into a structure from the Materials Project or the Crystallography Open Database and relaxing it with the learned potential PET-OMat"}, "ground_state": {"method": "r²SCAN", "program": "our DFT code", "energy_above_hull_meV_per_atom": 2, "magnetic_order": "none"}, "run_times": {"this_property": ["Our DFT code, r²SCAN single point with Bader charges (8 atoms, 686 k-points): 18 s on 4 vCPUs (AMD EPYC)."]}}